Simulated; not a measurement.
{"material": "amorphous B₁O₀.₉₁N₀.₃₉ on 4H-SiC", "family": "amorphous insulators on GaN and silicon carbide", "design": {"channel": "4H-SiC", "host": "B", "guest": null, "share": 0.4, "nitrogen": 0.3}, "what": "one cell of amorphous B₁O₀.₉₁N₀.₃₉", "formula": "B59N23O54", "method": "Quenched from the melt with the learned potential PET-MAD, which also gave the vibrations, and relaxed with its cell in r²SCAN (our DFT code). The gap with vibrations is from one snapshot, so its difference from the gap at rest is noisy. A gap is at Γ. It passes over one filled level for every 20 anions, and up to as many empty ones that are spread over fewer than ten atoms. The optical permittivity is from r²SCAN in VASP.", "check_against_measurements": {"summary": "Barriers for holes were compared with 18 photoemission values from three groups, mostly of simple oxides on GaN. A change of insulator within one group's values was 0.63 eV off, against 1.03 eV for predicting no change, but among the metal oxides alone it was hardly better than predicting no change. Barriers for electrons failed the same check (1.6 eV off, no better than no change), and oxynitrides, the interface's own dipole and the other properties are unchecked.", "properties": {"barrier for holes": {"bar": "missed, with an error in a change of 0.63 eV, where 0.5 was allowed and predicting no change gives 1.03", "least_change_taken_as_resolved": "0.65 eV"}}, "failed": {"barrier for electrons": "an error in a change of 1.63 eV, against a bar of 0.50 and 1.60 for predicting no change"}}, "known_limit": "Against 12 measured cases on GaN and SiC, ten of this method's conduction edges were within about 0.8 eV, as often high as low. MgO's was about 3 eV too low, and that of an oxide of Al and Ti 1.5 eV too high. So a change in the barrier for electrons between insulators was no better than predicting none.", "caveats": ["By our own rule, a cell is partly crystallised if its cations' strongest Bragg peak is over half a perfect crystal's. Glassy ones have 0.15 to 0.4 of it, and some lie between.", "The hybrid's gaps of these glasses can miss those of real films by about 2 eV either way. Silica's is 9.9 eV against a measured 8.9 (Afanas'ev and Stesmans, 2000), and MgO's barriers on GaN are 2.3 eV for holes and 0.1 for electrons, against a measured 1.2 and 2.8 (Supardan and colleagues, 2019)."], "quench_ps": 13.8, "partly_crystallised": false, "density_g_cm3": 1.555, "optical_permittivity_zz": 2.2, "gap_ev": {"r2scan": 4.551, "hse06": 5.46, "dielectric_dependent_pbe0": 8.134, "dielectric_dependent_pbe0_with_vibrations": 7.783}, "cations": {"B": {"anions_around": 2.881, "median_bond_angstrom": 1.376}}, "largest_force_left_ev_angstrom": 0.031, "structure_from_learned_potential": {"lattice_angstrom": [[12.482, 0.0, 0.0], [0.0, 12.482, 0.0], [0.0, 0.0, 12.482]], "sites_fractional": [["B", 0.2775, 0.4617, 0.6225], ["O", 0.6376, 0.0748, 0.6584], ["O", 0.2762, 0.826, 0.9943], ["B", 0.4015, 0.385, 0.6583], ["B", 0.0803, 0.2678, 0.4334], ["O", 0.5602, 0.5887, 0.8381], ["O", 0.5206, 0.7763, 0.8304], ["N", 0.6899, 0.8362, 0.4668], ["O", 0.6234, 0.1335, 0.8428], ["N", 0.3782, 0.0691, 0.1746], ["B", 0.8189, 0.1971, 0.8317], ["O", 0.9723, 0.7135, 0.1866], ["B", 0.6442, 0.2285, 0.2845], ["B", 0.2127, 0.019, 0.8524], ["B", 0.2778, 0.6351, 0.847], ["O", 0.6222, 0.1587, 0.204], ["B", 0.2279, 0.3048, 0.1024], ["B", 0.8353, 0.078, 0.1846], ["B", 0.756, 0.3726, 0.3419], ["O", 0.6999, 0.7166, 0.817], ["B", 0.2446, 0.231, 0.8506], ["B", 0.0395, 0.3432, 0.0477], ["O", 0.0876, 0.0732, 0.0473], ["O", 0.7741, 0.7179, 0.0344], ["B", 0.1448, 0.4556, 0.4766], ["B", 0.9124, 0.5739, 0.6843], ["N", 0.2394, 0.1917, 0.0723], ["B", 0.5697, 0.0641, 0.9089], ["B", 0.7368, 0.4566, 0.9542], ["N", 0.1562, 0.763, 0.1489], ["B", 0.8157, 0.6472, 0.9626], ["O", 0.1308, 0.3519, 0.1055], ["O", 0.0319, 0.3919, 0.9475], ["N", 0.4465, 0.0992, 0.7041], ["N", 0.1671, 0.4628, 0.5932], ["B", 0.6417, 0.0499, 0.2017], ["O", 0.433, 0.0304, 0.355], ["B", 0.0361, 0.8997, 0.8871], ["O", 0.5062, 0.7863, 0.2137], ["N", 0.7424, 0.5635, 0.9182], ["N", 0.4874, 0.3562, 0.0506], ["B", 0.5666, 0.374, 0.9901], ["O", 0.2912, 0.606, 0.2677], ["O", 0.1041, 0.6288, 0.2848], ["N", 0.8297, 0.5975, 0.2799], ["N", 0.9465, 0.2887, 0.0809], ["O", 0.0006, 0.2133, 0.3817], ["O", 0.2374, 0.5347, 0.8681], ["B", 0.6658, 0.6164, 0.8521], ["B", 0.9844, 0.0368, 0.0245], ["B", 0.264, 0.1904, 0.4485], ["N", 0.7207, 0.4708, 0.393], ["N", 0.5156, 0.0894, 0.5141], ["B", 0.6885, 0.9351, 0.4514], ["B", 0.6785, 0.1137, 0.7503], ["B", 0.0746, 0.4687, 0.6648], ["O", 0.6653, 0.888, 0.8858], ["B", 0.451, 0.0251, 0.2472], ["B", 0.7369, 0.5799, 0.6014], ["B", 0.7055, 0.7256, 0.4717], ["O", 0.6513, 0.5171, 0.5718], ["O", 0.3178, 0.1033, 0.491], ["N", 0.9038, 0.0844, 0.0898], ["B", 0.6285, 0.7959, 0.8413], ["O", 0.6204, 0.6574, 0.1297], ["N", 0.2071, 0.3402, 0.866], ["O", 0.4685, 0.028, 0.8887], ["B", 0.4395, 0.4747, 0.4727], ["B", 0.0824, 0.7027, 0.2068], ["O", 0.62, 0.0265, 0.9993], ["O", 0.9852, 0.5169, 0.6244], ["O", 0.4567, 0.2912, 0.6681], ["B", 0.6347, 0.4715, 0.4729], ["B", 0.1975, 0.5855, 0.3208], ["O", 0.9966, 0.8108, 0.8382], ["B", 0.9, 0.6544, 0.2345], ["B", 0.2655, 0.4347, 0.8245], ["N", 0.3186, 0.2609, 0.3781], ["N", 0.6339, 0.8453, 0.0783], ["O", 0.7502, 0.6811, 0.5633], ["O", 0.7868, 0.1407, 0.7489], ["O", 0.307, 0.9995, 0.7996], ["O", 0.8139, 0.4136, 0.0169], ["B", 0.2152, 0.8224, 0.8966], ["B", 0.3891, 0.2944, 0.3139], ["O", 0.3119, 0.3641, 0.1352], ["B", 0.9051, 0.2382, 0.3338], ["O", 0.8068, 0.5442, 0.6775], ["B", 0.4144, 0.2067, 0.724], ["B", 0.6432, 0.9194, 0.9906], ["N", 0.1875, 0.1311, 0.8865], ["B", 0.4076, 0.0414, 0.7982], ["B", 0.5634, 0.87, 0.1695], ["B", 0.4209, 0.3496, 0.1384], ["O", 0.0799, 0.3773, 0.4363], ["B", 0.3926, 0.5872, 0.3047], ["O", 0.8506, 0.3258, 0.3711], ["O", 0.1602, 0.2064, 0.4783], ["B", 0.5329, 0.6811, 0.1939], ["B", 0.4864, 0.6706, 0.8271], ["O", 0.9491, 0.6588, 0.7417], ["B", 0.0978, 0.3855, 0.8618], ["B", 0.9526, 0.7113, 0.8367], ["B", 0.607, 0.1104, 0.4441], ["O", 0.692, 0.3237, 0.2663], ["O", 0.3817, 0.6486, 0.8203], ["N", 0.3757, 0.4432, 0.5609], ["O", 0.9672, 0.9627, 0.9455], ["O", 0.4589, 0.3284, 0.2429], ["B", 0.4167, 0.075, 0.4532], ["O", 0.2107, 0.725, 0.8481], ["O", 0.3443, 0.2206, 0.8075], ["O", 0.1951, 0.5247, 0.4109], ["B", 0.5312, 0.0847, 0.6263], ["O", 0.9177, 0.6634, 0.9297], ["O", 0.7471, 0.0158, 0.1986], ["O", 0.5371, 0.4265, 0.4538], ["O", 0.6466, 0.3939, 0.9275], ["N", 0.3245, 0.4356, 0.7278], ["B", 0.7463, 0.5749, 0.3517], ["O", 0.6131, 0.203, 0.3886], ["O", 0.6904, 0.0384, 0.4318], ["N", 0.8743, 0.1733, 0.2417], ["B", 0.2191, 0.7965, 0.0778], ["O", 0.4769, 0.5988, 0.2353], ["O", 0.4064, 0.5553, 0.4071], ["B", 0.1646, 0.1314, 0.0003], ["B", 0.6765, 0.7372, 0.0798], ["B", 0.3121, 0.1282, 0.1261], ["O", 0.0639, 0.4313, 0.7682], ["N", 0.5536, 0.9763, 0.2105], ["B", 0.9219, 0.1912, 0.1372], ["B", 0.8651, 0.3178, 0.9991], ["N", 0.8459, 0.2549, 0.9091], ["N", 0.152, 0.9199, 0.8741], ["O", 0.6814, 0.66, 0.3873]]}, "structure_after_r2scan": {"lattice_angstrom": [[12.734, -0.179, 0.139], [-0.179, 12.102, -0.392], [0.139, -0.392, 12.657]], "sites_fractional": [["B", 0.2945, 0.4483, 0.6237], ["O", 0.6146, 0.0694, 0.6436], ["O", 0.2721, 0.8229, 0.985], ["B", 0.4119, 0.3731, 0.6643], ["B", 0.0725, 0.253, 0.4269], ["O", 0.5338, 0.5734, 0.8267], ["O", 0.5171, 0.7683, 0.8173], ["N", 0.7494, 0.8815, 0.4715], ["O", 0.6115, 0.1184, 0.8327], ["N", 0.3797, 0.0917, 0.1654], ["B", 0.7978, 0.2193, 0.808], ["O", 0.027, 0.6319, 0.159], ["B", 0.6224, 0.2447, 0.294], ["B", 0.2045, 0.008, 0.8553], ["B", 0.2723, 0.6303, 0.8364], ["O", 0.6177, 0.1832, 0.2005], ["B", 0.2042, 0.3091, 0.1167], ["B", 0.8208, 0.0975, 0.1682], ["B", 0.7541, 0.392, 0.3582], ["O", 0.6853, 0.6924, 0.8069], ["B", 0.2468, 0.2214, 0.8554], ["B", 0.0275, 0.3529, 0.034], ["O", 0.0625, 0.098, 0.0436], ["O", 0.7643, 0.7148, 0.0152], ["B", 0.171, 0.4364, 0.4748], ["B", 0.9464, 0.5831, 0.6799], ["N", 0.2262, 0.1963, 0.0782], ["B", 0.5545, 0.0476, 0.8934], ["B", 0.6948, 0.4434, 0.9628], ["N", 0.2034, 0.7059, 0.1359], ["B", 0.7901, 0.6282, 0.9465], ["O", 0.1126, 0.3562, 0.0976], ["O", 0.0336, 0.3962, 0.935], ["N", 0.4276, 0.0815, 0.694], ["N", 0.1881, 0.4481, 0.59], ["B", 0.6313, 0.0699, 0.1937], ["O", 0.4044, 0.0288, 0.3388], ["B", 0.029, 0.8917, 0.9034], ["O", 0.5224, 0.7959, 0.2287], ["N", 0.7049, 0.5452, 0.9149], ["N", 0.4464, 0.3811, 0.0886], ["B", 0.5244, 0.379, 0.0247], ["O", 0.338, 0.5942, 0.2896], ["O", 0.1513, 0.585, 0.2786], ["N", 0.8683, 0.5718, 0.2738], ["N", 0.928, 0.3101, 0.0632], ["O", 0.9839, 0.2141, 0.3763], ["O", 0.2428, 0.5284, 0.8693], ["B", 0.6391, 0.596, 0.8443], ["B", 0.9637, 0.0558, 0.0103], ["B", 0.2433, 0.1691, 0.4522], ["N", 0.741, 0.5029, 0.4072], ["N", 0.4938, 0.0756, 0.5022], ["B", 0.7136, 0.9739, 0.454], ["B", 0.6566, 0.1141, 0.7342], ["B", 0.0954, 0.4594, 0.6602], ["O", 0.664, 0.8728, 0.8847], ["B", 0.4408, 0.0379, 0.237], ["B", 0.7813, 0.6324, 0.5981], ["B", 0.7765, 0.7702, 0.4704], ["O", 0.6808, 0.5924, 0.575], ["O", 0.2968, 0.0811, 0.4877], ["N", 0.8773, 0.1045, 0.0667], ["B", 0.6234, 0.7809, 0.8331], ["O", 0.6398, 0.6653, 0.1466], ["N", 0.2069, 0.3311, 0.8634], ["O", 0.4579, 0.0039, 0.868], ["B", 0.4695, 0.4863, 0.5005], ["B", 0.1322, 0.6413, 0.1914], ["O", 0.5961, 0.0196, 0.9873], ["O", 0.0138, 0.5154, 0.6227], ["O", 0.4627, 0.2775, 0.6776], ["B", 0.6624, 0.5186, 0.4905], ["B", 0.2413, 0.5591, 0.3266], ["O", 0.9883, 0.7861, 0.904], ["B", 0.9471, 0.6011, 0.2185], ["B", 0.268, 0.4245, 0.8231], ["N", 0.3011, 0.2523, 0.4024], ["N", 0.6289, 0.8475, 0.0756], ["O", 0.8183, 0.7286, 0.5604], ["O", 0.7564, 0.1633, 0.7258], ["O", 0.2921, 0.9815, 0.7948], ["O", 0.7737, 0.4068, 0.0205], ["B", 0.2047, 0.814, 0.8957], ["B", 0.3646, 0.304, 0.3443], ["O", 0.2754, 0.3688, 0.1773], ["B", 0.8969, 0.2504, 0.3286], ["O", 0.8417, 0.5732, 0.66], ["B", 0.41, 0.1934, 0.7279], ["B", 0.6323, 0.9144, 0.9851], ["N", 0.1875, 0.1229, 0.8924], ["B", 0.3932, 0.0208, 0.7855], ["B", 0.5645, 0.8792, 0.1704], ["B", 0.3832, 0.3704, 0.1772], ["O", 0.0962, 0.3641, 0.4333], ["B", 0.4327, 0.5923, 0.3392], ["O", 0.8443, 0.3371, 0.3761], ["O", 0.136, 0.175, 0.4659], ["B", 0.5599, 0.6904, 0.2187], ["B", 0.4727, 0.6631, 0.8107], ["O", 0.9872, 0.6609, 0.7525], ["B", 0.1027, 0.3802, 0.8544], ["B", 0.9543, 0.6904, 0.8532], ["B", 0.5816, 0.1163, 0.4382], ["O", 0.6745, 0.3428, 0.3013], ["O", 0.3685, 0.6547, 0.7953], ["N", 0.3982, 0.4341, 0.5703], ["O", 0.9588, 0.9729, 0.9329], ["O", 0.4256, 0.358, 0.2784], ["B", 0.3952, 0.0631, 0.4433], ["O", 0.2002, 0.7141, 0.8425], ["O", 0.3482, 0.2115, 0.8173], ["O", 0.2335, 0.4997, 0.4136], ["B", 0.5101, 0.0711, 0.6131], ["O", 0.887, 0.618, 0.9023], ["O", 0.7336, 0.0343, 0.1882], ["O", 0.5719, 0.4548, 0.4933], ["O", 0.6001, 0.3808, 0.9545], ["N", 0.3283, 0.421, 0.7283], ["B", 0.7938, 0.5927, 0.356], ["O", 0.5693, 0.2059, 0.3818], ["O", 0.6805, 0.0715, 0.4319], ["N", 0.8692, 0.1934, 0.2274], ["B", 0.2393, 0.7652, 0.0643], ["O", 0.5224, 0.6116, 0.2811], ["O", 0.4365, 0.5707, 0.4427], ["B", 0.1531, 0.136, 0.0022], ["B", 0.6784, 0.7407, 0.0781], ["B", 0.3068, 0.1408, 0.1224], ["O", 0.08, 0.4213, 0.7591], ["N", 0.5453, 0.9929, 0.203], ["B", 0.9038, 0.2141, 0.1213], ["B", 0.8457, 0.3297, 0.9856], ["N", 0.8376, 0.2745, 0.8856], ["N", 0.1404, 0.91, 0.8821], ["O", 0.7648, 0.7013, 0.3821]]}, "run_times": ["r²SCAN and HSE06 on the channel's crystal in our DFT code (8 atoms): 8 s on 16 vCPUs (Intel Xeon).", "melt, quench and vibrations of the glass with PET-MAD, 6 runs (136 atoms): 3,403 to 3,578 s each on 4 vCPUs (AMD EPYC).", "r²SCAN relaxation of the glass in our DFT code, 6 runs (136 atoms): 225 to 454 s each on 16 vCPUs (AMD EPYC).", "levels of the glass in our DFT code, once with HSE06 and twice with dielectric-dependent PBE0, 6 runs (136 atoms): 219 to 426 s each on 16 vCPUs (AMD EPYC, Intel Xeon).", "melt and quench of the insulator on the channel with PET-MAD, 10 runs (312 atoms): 802 to 2,754 s each on 16 vCPUs (AMD EPYC, Intel Xeon).", "r²SCAN relaxation of the stack in our DFT code, 10 runs (408 atoms): 180 to 572 s each on 16 vCPUs (Intel Xeon)."]}